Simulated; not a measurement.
{"formula": "Ag2HgSnBr6", "space_group": "R3", "property": "Bader charges", "method": {"name": "r²SCAN+rVV10, with Bader's analysis of the density", "program": "our DFT code", "known_error": "In our tests on over 100 crystals, our DFT code's and VASP's mean charges of an element differed by 0.01 e in the median, and by about 0.3 e at most, in perchlorates, where our DFT code's match a calculation with all the electrons."}, "notes": ["A Bader charge is not an oxidation state: in a salt it's usually smaller, and in an alloy it also counts how the atoms share the space.", "Our own script averages the atoms' charges, and gives any maximum of the density on a bond between two like atoms of a non-metal or metalloid to those atoms.", "The values leave out spin–orbit coupling.", "The remaining notes are on the crystal's structure and ground state.", "r²SCAN+rVV10 puts Cu's and Ag's filled d levels too high, so such a compound's gap is typically 1 to 2 eV too narrow, and can close."], "values": {"mean_charges_e": {"Ag": 0.53, "Hg": 0.77, "Sn": 1.21, "Br": -0.51}, "mean_basin_volumes_Å3": {"Ag": 20.1, "Hg": 21.6, "Sn": 23.2, "Br": 33.9}}, "structure": {"cell": {"a": 7.136, "c": 19.735}, "sites": [["Ag", "3a", 0, 0, 0], ["Ag", "3a", 0, 0, 0.4969], ["Hg", "3a", 0, 0, 0.6895], ["Sn", "3a", 0, 0, 0.1886], ["Br", "9b", 0.0027, 0.3268, 0.0899], ["Br", "9b", 0.0113, 0.6958, 0.5943]], "relaxed_in": "r²SCAN+rVV10", "starting_structure": "a calculated one from the Alexandria database"}, "ground_state": {"method": "r²SCAN+rVV10", "program": "our DFT code", "energy_above_hull_meV_per_atom": 46, "magnetic_order": "none"}, "run_times": {"this_property": ["Our DFT code, r²SCAN+rVV10 single point with Bader charges (10 atoms, 162 k-points): 57 s on 4 vCPUs (Intel Xeon)."]}}